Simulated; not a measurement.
{"formula": "LaYCu2O2Se2", "space_group": "P4mm", "property": "lattice thermal conductivity", "of": {"temperature_K": 300}, "method": {"name": "the phonons' Boltzmann equation with three-phonon, four-phonon and isotope scattering, and wave-like tunnelling between branches, on forces from r²SCAN", "program": "The DFT code, phono3py 4.13 and FourPhonon 1.3, with our own scripts for the force constants", "known_error": "In our tests near 300 K, some in PBEsol, crystals that were too anharmonic for this method or had imaginary modes came out at 0.3 to 4 times the measured value."}, "notes": ["La and Y are ordered here on sites with like surroundings, over which a real sample may mix them at random. The conductivity is the ordered model's. Scattering by disorder is left out, so the disordered alloy's may be several times lower, above all where it mixes unlike masses.", "An element's sites are numbered in the order in which the structure lists them.", "Wavevectors q are in the reciprocal axes of the conventional cell.", "The remaining notes are on the crystal's structure and ground state.", "r²SCAN binds monovalent Cu in oxides too weakly against divalent Cu and the metal, by about 0.1 eV for each Cu atom in our test against measurement. So it makes Cu₂O unstable against CuO and Cu, though the real one is stable.", "r²SCAN puts Cu's and Ag's filled d levels too high, so such a compound's gap is typically 0.6 to 1.1 eV too narrow, and can close."], "caution": "Some of these results are doubtful; see the notes after them.", "values": {"conductivity_W_per_m_K": null}, "structure": {"cell": {"a": 3.966, "c": 8.777}, "sites": [["La", "1a", 0, 0, 0], ["Y", "1b", 0.5, 0.5, 0.2681], ["Cu", "2c", 0.5, 0, 0.6329], ["O", "2c", 0.5, 0, 0.1476], ["Se", "1a", 0, 0, 0.461], ["Se", "1b", 0.5, 0.5, 0.8084]], "relaxed_in": "r²SCAN", "starting_structure": "a calculated one from the Open Quantum Materials Database"}, "ground_state": {"method": "r²SCAN", "program": "dft", "energy_above_hull_meV_per_atom": 19, "magnetic_order": "none"}, "notes_on_the_results": {"notes": ["The conductivity isn't settled, since at 300 K the calculated widths of its phonons are on average 17.1% of their frequencies, counting none as over 100%, and we trust this perturbation theory only up to 8%. Without four-phonon scattering, whose calculated rates are unsure once they are so high, the mean width would be 9.5%. The fitted force constants give no imaginary phonon.", "The solution itself came to 1.61 W/(m K), as a mean over directions. That and the figures below may be far off, and count as no values. In our tests, crystals that were too anharmonic mostly came out at 0.4 to 0.9 times their measured conductivities, but CuI at 4 times. The force constants were fitted to the forces in 140 randomly displaced supercells, with Born charges found by perturbation theory with r²SCAN.", "By direction, the solution came to 2.18 W/(m K) in the plane of a and b, and 0.47 along c.", "The heat capacity is 2.18 MJ/(m³ K). In displacements as large as classical thermal motion's, the cubic forces are 19% of the harmonic ones. The strongest bonds set that figure, which says little of a loosely held atom. Over all the modes, most of which carry little heat, the phonons' widths are on average 17.1% of their frequencies, and would be 9.5% without four-phonon scattering. Four-phonon collisions make 16% of the scattering of those that carry the heat.", "Half of the heat is carried by phonons below 344 cm⁻¹, and nine tenths below 458, in a spectrum that reaches 568 and whose widest gap runs from 233 to 301. Half is carried by free paths of over 2.8 nm, in modes that hold 5.8% of the heat capacity. Half is carried by phonons that are faster than 2.8 km/s, and half by those that live longer than 0.86 ps. These medians follow whichever modes still carry the heat, so more scattering can raise them. Those figures are of the mean over directions. In the worst one, half of the heat is carried by modes that hold 0.05% of the heat capacity, and the carriers' velocities have a median component that way of 3.7 km/s, and their lifetimes a median of 4.1 ps. In the best, those are 4.4%, 2.2 km/s and 0.83 ps.", "By frequency, in steps of 100 cm⁻¹ from zero, the shares of the heat are 25, 15, 3, 32, 21 and 5%. By branch, counted from the lowest at each wavevector, the first 6 carry 4, 8, 8, 0, 0 and 0%, and the other 18 together 79%.", "These are the 8 modes with the largest shares of the heat on this mesh of 1,183 wavevectors, each with its number of equivalent wavevectors, its frequency, speed and lifetime, and their joint share: branch 3 at q = (0, 0, 1/7), ×2, 22 cm⁻¹, 3.9 km/s, 33 ps, 2.8%; branch 3 at q = (1/13, 0, 0), ×4, 33 cm⁻¹, 4.6 km/s, 8.5 ps, 2.6%; branch 2 at q = (1/13, 1/13, 0), ×4, 27 cm⁻¹, 2.8 km/s, 26 ps, 2.4%; branch 3 at q = (1/13, 0, 1/7), ×8, 36 cm⁻¹, 4.1 km/s, 3.4 ps, 1.3%; branch 2 at q = (1/13, 1/13, 1/7), ×8, 28 cm⁻¹, 2.6 km/s, 9.1 ps, 1.3%; branch 2 at q = (1/13, 0, 0), ×4, 16 cm⁻¹, 2.3 km/s, 13 ps, 1.0%; branch 21 at q = (1/13, 0, 1/7), ×8, 386 cm⁻¹, 10 km/s, 0.73 ps, 0.9%; branch 21 at q = (2/13, 1/13, 3/7), ×16, 421 cm⁻¹, 6.6 km/s, 0.86 ps, 0.9%. The modes nearest Γ also stand for the longer waves that the mesh misses, so their shares, and those of the lowest frequencies, depend on the mesh. The four-phonon rates are sampled at random, so the lifetime and share of a mode that is scattered mostly that way can be far off.", "It would be 38% higher without four-phonon scattering, the same with one isotope of each element, and 2% lower by relaxation times, which treat every collision as resisting the flow. The rise without four-phonon scattering is more than those collisions' share suggests, partly since it rests on modes with little other scattering, which are sampled coarsely. Tunnelling between modes gives 13% of it, or 0.21 W/(m K), which is left out of the shares of the heat above. Our own correction for the longest sound waves, which phono3py's mesh samples poorly, gives 4% of the conductivity. In grains of 100 nm, whose walls scatter every phonon, it is 1.51 W/(m K), or 94% as much. That includes 0.21 W/(m K) of tunnelling, which was calculated again with the walls' scattering added to the modes' widths. Of the heat in those grains, tunnelling aside, half is carried below 353 cm⁻¹ and nine tenths below 461, and the lowest three branches carry 16%. With tunnelling, the conductivity within such a grain is 2.07 W/(m K) along a, 2.07 along b and 0.38 along c. Tunnelling isn't calculated again for the mean values without four-phonon scattering and with one isotope of each element, but is held at 0.21 W/(m K).", "By the fitted force constants, the lowest optical mode at Γ is 53 cm⁻¹, moving the atoms mostly perpendicular to c, with 56% of its kinetic energy on Cu and 33% on Se (27% on Se1); and the lowest mode of the waves that double the cell, at Z, is 24 cm⁻¹, moving the atoms mostly perpendicular to c, with 33% of its kinetic energy on La, 23% on Y, 19% on Cu and 17% on Se (17% on Se2). Under 40 cm⁻¹ the fit can be off by tens of cm⁻¹, and can hide a weak instability. A mode can be low because its atoms are heavy, so these shares needn't show which atom is held most loosely.", "At 300 K its phonons are strongly damped. Heat then also shifts their frequencies, which is left out, and can change the value by a third or more.", "A separate calculation of its harmonic spectrum, by frozen waves, found no imaginary mode at its own wavevectors."]}, "run_times": {"this_property": ["Drawing of randomly displaced supercells: 2 s on 4 vCPUs (AMD EPYC).", "r²SCAN single point, 106 runs: from 17 s (24 atoms, 12 k-points) to 49 s (40 atoms, 2×2×2 k-mesh) on 4 vCPUs (AMD EPYC), summing to 58 min.", "r²SCAN single point, 38 runs: from 7 s (40 atoms, 10 k-points) to 36 s (40 atoms, 3×3×3 k-mesh) on 16 vCPUs (AMD EPYC), summing to 9.4 min.", "r²SCAN DFPT permittivity and Born charges with their ground state (8 atoms, 100 k-points, 324-point k-mesh for the density and further k-points of its own for the field's response): 96 s on 4 vCPUs (AMD EPYC).", "phono3py and FourPhonon, phonon Boltzmann transport with three-phonon scattering and randomly sampled four-phonon processes, after a fit of force constants to given forces (8 atoms, 1,183 three-phonon q-points): 5.6 min on 16 vCPUs (AMD EPYC).", "Together these used 8.0 vCPU-hours."]}}